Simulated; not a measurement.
{"series": "AlN with n Ca on cation sites and n Zr on cation sites, in a cell of 48 formula units, as a film at -1% strain", "what_changes": "the number n", "about": "These values are gathered from the members' own records, and the series may have further members that aren't given here. A pair of members is compared in the methods that have both. The methods disagree on it if two put it in opposite orders, each by more than any stated margin, and it's otherwise too close to tell if one is within that margin. Signs are counted likewise. A percentage is null where the mean size is within the margin. Agreement between methods doesn't show that they're right.", "quantities": [{"quantity": "the wurtzite phase's gap, in eV", "methods_and_checks": ["DFT, from structures that the learned potential PET-MAD proposed. Each semilocal functional has its own relaxations, and any other method is a single point on those of r²SCAN+rVV10. A film is a bulk cell, strained from its own composition's stress-free wurtzite phase. The gap counts a defect's level. The nearest checks against measurements follow. The HSE06 gap, against AlScN, AlBN, AlYN and ZnMgO films: 12% off on 13 values (mark 10%); the changes are 39% off; 7 of 8 go the right way. This missed our marks."], "members": [{"member": "n = 0 (Al48N48)", "r²SCAN+rVV10": 5.11, "r²SCAN": 5.12, "PBEsol": 4.32, "LDA": 4.63, "HSE06": 5.85, "G₀W₀@r²SCAN": 6.65}, {"member": "n = 4 (Al40Ca4Zr4N48)", "r²SCAN+rVV10": 2.63, "r²SCAN": 2.64, "PBEsol": 2.26, "LDA": 2.24, "HSE06": 3.46}, {"member": "n = 8 (Al32Ca8Zr8N48)", "r²SCAN+rVV10": 1.93, "r²SCAN": 1.95, "PBEsol": 1.6, "LDA": 1.56, "HSE06": 2.69}], "agreement": {"margin": 0.03, "all methods": {"on_each_member's_sign": {"agree": 3, "disagree": 0}, "on_each_pair's_order": {"agree": 3, "disagree": 0}}, "r²SCAN against r²SCAN+rVV10": {"on_each_member's_sign": {"agree": 3, "disagree": 0}, "on_each_pair's_order": {"agree": 3, "disagree": 0}, "mean_difference": 0.0133, "mean_absolute_difference_as_percent_of_the_mean_size": 0.4, "mean_absolute_difference_in_changes_between_members_as_percent_of_their_mean_size": 0.3}, "PBEsol against r²SCAN+rVV10": {"on_each_member's_sign": {"agree": 3, "disagree": 0}, "on_each_pair's_order": {"agree": 3, "disagree": 0}, "mean_difference": -0.497, "mean_absolute_difference_as_percent_of_the_mean_size": 15.4, "mean_absolute_difference_in_changes_between_members_as_percent_of_their_mean_size": 14.5}, "LDA against r²SCAN+rVV10": {"on_each_member's_sign": {"agree": 3, "disagree": 0}, "on_each_pair's_order": {"agree": 3, "disagree": 0}, "mean_difference": -0.413, "mean_absolute_difference_as_percent_of_the_mean_size": 12.8, "mean_absolute_difference_in_changes_between_members_as_percent_of_their_mean_size": 3.5}, "HSE06 against r²SCAN+rVV10": {"on_each_member's_sign": {"agree": 3, "disagree": 0}, "on_each_pair's_order": {"agree": 3, "disagree": 0}, "mean_difference": 0.777, "mean_absolute_difference_as_percent_of_the_mean_size": 24.1, "mean_absolute_difference_in_changes_between_members_as_percent_of_their_mean_size": 2.8}}}, {"quantity": "the barrier to uniform reversal by the layered hexagonal structure, in meV per formula unit", "methods_and_checks": ["DFT, from structures that the learned potential PET-MAD proposed. Each semilocal functional has its own relaxations, and any other method is a single point on those of r²SCAN+rVV10. A film is a bulk cell, strained from its own composition's stress-free wurtzite phase. A barrier is its top over the starting state, so it leaves out the larger climb from any lower structure on the way. Barriers have no measured values. The nearest checks against measurements follow, for r²SCAN+rVV10. The steepest slope of a uniform reversal's energy against its polarisation, in stress-free cells, against alloy films' coercive fields: 4.0 times as large on 9 values (mark 50%). This missed our marks. In clamped AlScN it's 6 times. Films switch by nuclei and moving walls. That slope's relative changes, against those of coercive fields: the changes are 39% off; 12 of 14 go the right way. This met our marks."], "members": [{"member": "n = 0 (Al48N48)", "r²SCAN+rVV10": 519.0, "r²SCAN": 522.8, "PBEsol": 478.8, "LDA": 490.9, "HSE06": 514.1, "RPA@r²SCAN": 517.4}, {"member": "n = 4 (Al40Ca4Zr4N48)", "r²SCAN+rVV10": 432.9, "r²SCAN": 436.2, "PBEsol": 389.4, "LDA": 395.8, "HSE06": 426.7}, {"member": "n = 8 (Al32Ca8Zr8N48)", "r²SCAN+rVV10": 364.0, "r²SCAN": 371.0, "PBEsol": 321.7, "LDA": 321.2, "HSE06": 361.8}], "agreement": {"margin": 2.0, "all methods": {"on_each_member's_sign": {"agree": 3, "disagree": 0}, "on_each_pair's_order": {"agree": 3, "disagree": 0}}, "r²SCAN against r²SCAN+rVV10": {"on_each_member's_sign": {"agree": 3, "disagree": 0}, "on_each_pair's_order": {"agree": 3, "disagree": 0}, "mean_difference": 4.7, "mean_absolute_difference_as_percent_of_the_mean_size": 1.1, "mean_absolute_difference_in_changes_between_members_as_percent_of_their_mean_size": 2.4}, "PBEsol against r²SCAN+rVV10": {"on_each_member's_sign": {"agree": 3, "disagree": 0}, "on_each_pair's_order": {"agree": 3, "disagree": 0}, "mean_difference": -42.0, "mean_absolute_difference_as_percent_of_the_mean_size": 9.6, "mean_absolute_difference_in_changes_between_members_as_percent_of_their_mean_size": 2.1}, "LDA against r²SCAN+rVV10": {"on_each_member's_sign": {"agree": 3, "disagree": 0}, "on_each_pair's_order": {"agree": 3, "disagree": 0}, "mean_difference": -36.0, "mean_absolute_difference_as_percent_of_the_mean_size": 8.2, "mean_absolute_difference_in_changes_between_members_as_percent_of_their_mean_size": 9.5}, "HSE06 against r²SCAN+rVV10": {"on_each_member's_sign": {"agree": 3, "disagree": 0}, "on_each_pair's_order": {"agree": 3, "disagree": 0}, "mean_difference": -4.43, "mean_absolute_difference_as_percent_of_the_mean_size": 1.0, "mean_absolute_difference_in_changes_between_members_as_percent_of_their_mean_size": 2.6}}}, {"quantity": "the barrier on the lowest free path found, in meV per formula unit", "methods_and_checks": ["DFT, from structures that the learned potential PET-MAD proposed. Each semilocal functional has its own relaxations, and any other method is a single point on those of r²SCAN+rVV10. A film is a bulk cell, strained from its own composition's stress-free wurtzite phase. A barrier is its top over the starting state, so it leaves out the larger climb from any lower structure on the way. On a free path the rows of atoms needn't reverse in step, so its barrier depends on the cell's size. The main method is r²SCAN+rVV10. The other methods have only the saddle that is highest in the main one. Barriers have no measured values. The nearest checks against measurements follow, for r²SCAN+rVV10. The steepest slope of a uniform reversal's energy against its polarisation, in stress-free cells, against alloy films' coercive fields: 4.0 times as large on 9 values (mark 50%). This missed our marks. In clamped AlScN it's 6 times. Films switch by nuclei and moving walls. That slope's relative changes, against those of coercive fields: the changes are 39% off; 12 of 14 go the right way. This met our marks."], "members": [{"member": "n = 0 (Al48N48)", "r²SCAN+rVV10": 101.4, "r²SCAN": 97.4, "PBEsol": 99.2, "LDA": 103.2, "HSE06": 98.3}, {"member": "n = 4 (Al40Ca4Zr4N48)", "r²SCAN+rVV10": 74.6, "r²SCAN": 71.5, "PBEsol": 71.6, "LDA": 74.6, "HSE06": 70.5}, {"member": "n = 8 (Al32Ca8Zr8N48)", "r²SCAN+rVV10": 26.3, "r²SCAN": 23.6, "PBEsol": 29.4, "LDA": 30.2, "HSE06": 21.1}], "agreement": {"margin": 2.0, "all methods": {"on_each_member's_sign": {"agree": 3, "disagree": 0}, "on_each_pair's_order": {"agree": 3, "disagree": 0}}, "r²SCAN against r²SCAN+rVV10": {"on_each_member's_sign": {"agree": 3, "disagree": 0}, "on_each_pair's_order": {"agree": 3, "disagree": 0}, "mean_difference": -3.27, "mean_absolute_difference_as_percent_of_the_mean_size": 4.8, "mean_absolute_difference_in_changes_between_members_as_percent_of_their_mean_size": 1.7}, "PBEsol against r²SCAN+rVV10": {"on_each_member's_sign": {"agree": 3, "disagree": 0}, "on_each_pair's_order": {"agree": 3, "disagree": 0}, "mean_difference": -0.7, "mean_absolute_difference_as_percent_of_the_mean_size": 4.1, "mean_absolute_difference_in_changes_between_members_as_percent_of_their_mean_size": 8.1}, "LDA against r²SCAN+rVV10": {"on_each_member's_sign": {"agree": 3, "disagree": 0}, "on_each_pair's_order": {"agree": 3, "disagree": 0}, "mean_difference": 1.9, "mean_absolute_difference_as_percent_of_the_mean_size": 2.8, "mean_absolute_difference_in_changes_between_members_as_percent_of_their_mean_size": 5.2}, "HSE06 against r²SCAN+rVV10": {"on_each_member's_sign": {"agree": 3, "disagree": 0}, "on_each_pair's_order": {"agree": 3, "disagree": 0}, "mean_difference": -4.13, "mean_absolute_difference_as_percent_of_the_mean_size": 6.1, "mean_absolute_difference_in_changes_between_members_as_percent_of_their_mean_size": 2.8}}}, {"quantity": "the polarisation that reverses by the layered hexagonal structure, in μC/cm²", "methods_and_checks": ["DFT, from structures that the learned potential PET-MAD proposed. Each semilocal functional has its own relaxations, and any other method is a single point on those of r²SCAN+rVV10. A film is a bulk cell, strained from its own composition's stress-free wurtzite phase. The nearest checks against measurements follow, for r²SCAN+rVV10. The polarisation, against the remanent one of AlScN, AlBN, AlYN, AlGdN, GaScN and ZnMgO films: 7% off on 15 values (mark 10%); the changes are 37% off; 6 of 6 go the right way. This met our marks."], "members": [{"member": "n = 0 (Al48N48)", "r²SCAN+rVV10": 139.8, "r²SCAN": 139.5, "PBEsol": 138.8, "LDA": 141.1}, {"member": "n = 4 (Al40Ca4Zr4N48)", "r²SCAN+rVV10": 127.6, "r²SCAN": 127.4, "PBEsol": 126.6, "LDA": 128.4}, {"member": "n = 8 (Al32Ca8Zr8N48)", "r²SCAN+rVV10": 116.9, "r²SCAN": 116.8, "PBEsol": 116.0, "LDA": 117.1}], "agreement": {"margin": 0.3, "all methods": {"on_each_member's_sign": {"agree": 3, "disagree": 0}, "on_each_pair's_order": {"agree": 3, "disagree": 0}}, "r²SCAN against r²SCAN+rVV10": {"on_each_member's_sign": {"agree": 3, "disagree": 0}, "on_each_pair's_order": {"agree": 3, "disagree": 0}, "mean_difference": -0.2, "mean_absolute_difference_as_percent_of_the_mean_size": 0.2, "mean_absolute_difference_in_changes_between_members_as_percent_of_their_mean_size": 0.9}, "PBEsol against r²SCAN+rVV10": {"on_each_member's_sign": {"agree": 3, "disagree": 0}, "on_each_pair's_order": {"agree": 3, "disagree": 0}, "mean_difference": -0.967, "mean_absolute_difference_as_percent_of_the_mean_size": 0.8, "mean_absolute_difference_in_changes_between_members_as_percent_of_their_mean_size": 0.4}, "LDA against r²SCAN+rVV10": {"on_each_member's_sign": {"agree": 3, "disagree": 0}, "on_each_pair's_order": {"agree": 3, "disagree": 0}, "mean_difference": 0.767, "mean_absolute_difference_as_percent_of_the_mean_size": 0.6, "mean_absolute_difference_in_changes_between_members_as_percent_of_their_mean_size": 4.8}}}]}